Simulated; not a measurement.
{"formula": "Mg3IrIn3", "space_group": "P6_3/mmc", "property": "relaxed structure and formation energy", "method": {"name": "r²SCAN", "program": "dft", "known_error": "On alloys and other crystals with few anions or none in our tests, it missed measured formation enthalpies by 0.05 eV per atom and volumes by 1.5% on average. Its competing phases and elements may have used any of our builds. Put on one zero, their energies agreed within 0.13 meV per atom in nine of ten, but about one magnetic run in fifty ended in another state."}, "notes": ["A learned potential took the relaxation's first steps, and DFT finished it. No distortion of lower symmetry was looked for, except any that an order of spins or orbitals brings, so the crystal may be unstable against one.", "The values with spin–orbit coupling rest on a further run, with no atom moved. All the others leave it out.", "The hull is built from a list of measured and predicted phases of these elements, in the same method. Most of those were relaxed by a learned potential and then loosely by DFT, which in a few left the potential's cell as it was.", "In our tests the cohesive energies of 22 transition metals missed by 0.4 eV per atom on average, and a compound carries its elements' errors in proportion.", "The states at the Fermi level are averaged over about 0.1 eV.", "The formation energy is relative to hcp Mg, fcc Ir and tetragonal In.", "Our list of phases has no other structure of this formula, so none was compared."], "values": {"formation_energy_eV_per_atom": -0.245, "energy_above_hull_meV_per_atom": 20, "cohesive_energy_eV_per_atom": 3.02, "band_gap_eV": 0.0, "states_at_fermi_level_per_eV_per_atom": 0.41, "unenhanced_sommerfeld_coefficient_mJ_per_K2_per_mol_of_atoms": 0.96, "density_g_per_cm3": 6.99, "volume_Å3_per_atom": 20.7, "magnetic_order": "none", "formation_energy_with_spin_orbit_eV_per_atom": -0.241, "band_gap_with_spin_orbit_eV": 0.0, "states_at_fermi_level_with_spin_orbit_per_eV_per_atom": 0.38, "dimensions_of_bonding": 3, "is_polar": false, "nearest_neighbours_Å": {"Ir–In": 2.77, "Mg–Ir": 2.77}, "neighbours": {"Mg": "2 Ir at 2.77 Å, 4 Mg (2 at 2.81 and 2 at 2.85 Å) and 6 In (2 at 3.11 and 4 at 3.28 Å)", "Ir": "3 In at 2.77 Å and 6 Mg at 2.77 Å", "In": "1 Ir at 2.77 Å, 6 Mg (2 at 3.11 and 4 at 3.28 Å) and 4 In at 3.16 Å"}, "lowest_mixture_of_other_formulas": [{"formula": "Mg2IrIn", "space_group": "P6_3/mmc", "share_of_atoms": 0.429, "formation_energy_eV_per_atom": -0.379, "structure_is_from": "OQMD"}, {"formula": "MgIn", "space_group": "P4/mmm", "share_of_atoms": 0.357, "formation_energy_eV_per_atom": -0.136, "structure_is_from": "the Materials Project"}, {"formula": "MgIrIn4", "space_group": "I4/mcm", "share_of_atoms": 0.214, "formation_energy_eV_per_atom": -0.254, "structure_is_from": "OQMD"}], "energy_above_that_mixture_meV_per_atom": 20}, "structure": {"cell": {"a": 8.668, "c": 4.454}, "sites": [["Mg", "6h", 0.5571, 0.1142, 0.25], ["Ir", "2c", "1/3", "2/3", 0.25], ["In", "6h", 0.1489, 0.2978, 0.25]], "relaxed_in": "r²SCAN", "before_relaxation": {"source": "a calculated one from the Alexandria database", "space_group": "P6_3/mmc", "cell": {"a": 8.793, "c": 4.467}, "sites": [["Mg", "6h", 0.5579, 0.1158, 0.25], ["Ir", "2c", "1/3", "2/3", 0.25], ["In", "6h", 0.149, 0.298, 0.25]]}}, "notes_on_the_results": {"notes": ["The relaxed crystal is itself among the listed phases, one from Alexandria.", "No lower state came from starting with parallel or opposed spins."]}, "run_times": {"relaxation_and_ground_state": ["The learned potential PET-MAD, first guess at the structure, which DFT may not use (14 atoms): 11 s on 4 vCPUs (AMD EPYC).", "r²SCAN single point, 6 runs (14 atoms): from 9 s (128 k-points, light settings) to 26 s (128 k-points, spin-polarised, light settings) on 4 vCPUs (AMD EPYC), summing to 1.8 min.", "r²SCAN single point, 2 runs (28 atoms, spin-polarised, light settings): 14 s (4×4×4 k-mesh) and 23 s (64 k-points) on 16 vCPUs (AMD EPYC).", "r²SCAN relaxation, 2 runs (14 atoms): 11 s (225 k-points, 6 steps) and 14 s (396 k-points, 5 steps) on 16 vCPUs (AMD EPYC).", "r²SCAN single point with band energies (14 atoms, 225 k-points, bands at 98 k-points): 12 s on 16 vCPUs (AMD EPYC).", "r²SCAN single point with density of states (14 atoms, 112 k-points, 896-point k-mesh for the density of states): 11 s on 16 vCPUs (AMD EPYC).", "r²SCAN+SOC single point with density of states (14 atoms, 112 k-points, 896-point k-mesh for the density of states): 30 s on 16 vCPUs (AMD EPYC).", "Together these used 39 vCPU-minutes."]}}